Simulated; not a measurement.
{"material": "amorphous SiO₂/largely crystalline HfO₂ with an oxide layer of 75% Tb and 25% Mg", "family": "dipole layers between amorphous silica and largely crystalline hafnia", "design": {"dopant": "Tb", "codopant": "Mg", "share": 25}, "added_cations_1e14_per_cm2": {"Mg": 1.81, "Tb": 5.44}, "method": "Learned potentials made this structure. NEP89 quenched the two films, and PET-MAD relaxed them, and then, with every mass set to 25 u, melted the middle of the stack at 5000 K, held it at 3200 K for 4.5 ps, cooled it to 1400 K in 9 ps and then to 100 K, and relaxed it. r²SCAN in our DFT code at 500 eV (PAW, Γ point, dipole correction) then relaxed it for up to 12 steps, towards 0.12 eV/Å. Atoms tagged 0 stayed where the potentials put them, and those tagged 2 moved as one body. The undoped stacks' and crystalline oxides' values were calculated beforehand in our DFT code, with the same PAW files. A threshold shift is the vacuum step of a blank, which is the same stack with a layer of HfO₂, less this stack's. The learned potential is poor for open 4f shells, so it melted Y in place of Tb, and only the DFT relaxation tells the two apart. There Tb is trivalent, with its 4f electrons held in the core, so their levels are left out of the gap.", "check_against_measurements": "This method missed its check: for six elements, differences between mean shifts were 0.32 V off, where 0.25 was allowed and predicting no change gives 0.44. That supports a large change's direction, and not its size. The other quantities are unchecked. No measured shift was compared for Tb.", "limits": "There is no silicon channel, gate metal or fixed charge, and the layer was put at the interface by hand. The potentials have no explicit long-range electrostatics. PET-MAD's energies favour large dipoles more than r²SCAN's do, so it probably exaggerates differences between layers. The slab's free faces can set its gap. The melt's height is fixed by an assumed volume for each oxide, which the added thickness mostly repeats.", "note": "This is one small glass. Its step scatters from glass to glass by 0.6 to 1.2 V, depending on the layer, so only the mean of many is a prediction. A state's shares are as our DFT code divides it among the atoms, and another division would give other shares.", "caution": "Some of these results are doubtful; see the notes after them.", "zero_of_the_shifts": "The blank only adds HfO₂ to HfO₂, which should shift nothing, yet its vacuum step lies 0.26 ± 0.05 V from that of the stack with no layer, for an unknown cause. So the zero of these shifts is unsure by about that much, and those from the blank were mostly more negative than the measured ones.", "threshold_shift_of_all_cells_V": {"mean": -0.389, "standard_error": 0.071, "cells": 128, "mean_from_the_stack_with_no_layer": -0.124}, "r2SCAN": {"vacuum_step_hafnia_less_silica_eV": -1.525, "slab_gap_eV": 4.342, "highest_filled_state_shares": {"Si": 0.0, "O": 0.95, "Hf": 0.05, "Tb": 0.0, "Mg": 0.0}, "lowest_empty_state_shares": {"Si": 0.02, "O": 0.5, "Hf": 0.14, "Tb": 0.3, "Mg": 0.04}, "threshold_shift_V": 0.133, "largest_force_left_eV_per_angstrom": 0.135, "dopants": {"Mg": {"effective_coordination_number": 3.95, "oxygen_bond_angstrom": 1.975, "share_of_its_oxygens_on_Si": 0.25, "share_of_its_oxygens_on_Hf": 0.62}, "Tb": {"effective_coordination_number": 5.47, "oxygen_bond_angstrom": 2.289, "share_of_its_oxygens_on_Si": 0.32, "share_of_its_oxygens_on_Hf": 0.68}}, "Si_O_Si_bridges": 44, "oxygens_on_one_Si": 8, "O_O_bonds": 0}, "structure_from_the_learned_potentials": {"cell_angstrom": [10.5, 10.5, 29.0], "elements": "Si O O O O O O O O O Si Si O Si O O O O O Si O O Si Si Si O O Si O O O O O Si Si Si Si O O O Si O Si O O Si O Si O O O O O O O Si Si O O Si O Si Si O O Si O O O O O Si Hf Hf O Hf Hf O O O Hf O Hf O O O O O O O O O O O Hf Hf O O O O O O O O O O O Hf O O O Hf O Hf Hf O Hf O O Hf O Hf Hf O O Hf O O Hf O O Hf Hf O Hf O O O Hf O Hf O O Hf Tb O O O O Mg O Tb O O Tb O O Tb O Tb O Mg Tb", "tags": "0100100000001111101000011001101000111101010101101010101100100110000111101112121222122222222111221122211212211212121112121222111221112121111212211111111111111111111", "positions_angstrom": [[1.001, 0.464, 6.336], [10.436, 8.18, 12.041], [0.733, 9.462, 5.71], [10.414, 1.648, 5.995], [2.536, 8.651, 12.276], [9.079, 9.995, 8.674], [3.467, 5.588, 7.549], [7.79, 6.24, 5.348], [2.524, 7.428, 5.723], [0.857, 7.606, 7.661], [3.625, 1.691, 6.8], [9.263, 5.832, 5.931], [9.371, 3.138, 11.896], [7.16, 1.386, 13.631], [8.219, 0.941, 12.458], [7.742, 2.196, 10.133], [5.964, 7.788, 12.413], [1.061, 4.887, 7.898], [0.965, 0.253, 12.412], [0.24, 6.236, 8.291], [2.949, 3.075, 7.287], [9.174, 3.035, 8.028], [0.988, 7.881, 6.059], [8.615, 4.544, 11.591], [3.725, 3.101, 10.735], [4.939, 6.402, 5.4], [7.831, 2.153, 5.97], [2.017, 1.392, 12.9], [0.066, 6.553, 9.868], [4.55, 7.909, 7.481], [5.977, 2.345, 12.96], [6.599, 3.22, 8.028], [0.977, 0.293, 7.942], [2.572, 4.368, 8.161], [8.882, 1.754, 11.202], [0.036, 10.484, 9.243], [9.803, 6.92, 11.261], [7.357, 9.211, 10.563], [10.41, 6.859, 5.339], [6.292, 0.12, 14.152], [3.802, 6.824, 6.516], [10.094, 1.142, 10.318], [9.294, 2.764, 6.404], [8.258, 4.638, 9.972], [5.089, 1.95, 6.132], [6.772, 7.755, 11.036], [2.841, 4.021, 9.717], [7.906, 3.385, 9.005], [2.692, 2.281, 11.722], [3.947, 0.714, 8.034], [7.72, 2.354, 14.849], [9.305, 6.053, 7.555], [0.956, 9.482, 10.119], [6.349, 5.993, 7.51], [4.608, 4.141, 11.623], [5.76, 3.943, 12.735], [7.565, 9.588, 9.004], [6.233, 4.165, 5.574], [8.196, 6.977, 11.073], [6.339, 5.727, 5.904], [6.504, 0.295, 8.778], [4.964, 0.63, 9.344], [1.166, 9.248, 11.726], [2.498, 0.951, 5.889], [7.126, 8.416, 7.985], [6.422, 2.822, 6.441], [9.533, 4.225, 5.679], [9.795, 5.543, 12.148], [5.818, 7.164, 9.828], [4.759, 2.157, 9.958], [4.59, 10.166, 10.57], [5.906, 7.376, 8.216], [1.911, 2.752, 19.45], [8.972, 2.67, 19.496], [1.821, 4.034, 17.881], [8.9, 6.99, 23.233], [5.429, 7.951, 19.511], [1.896, 8.244, 21.648], [3.653, 6.909, 19.629], [1.899, 0.269, 21.843], [3.649, 9.656, 22.132], [5.398, 8.244, 21.65], [7.178, 5.368, 18.175], [0.152, 5.84, 23.656], [3.648, 3.033, 23.603], [8.899, 5.517, 21.846], [0.149, 8.28, 23.605], [5.397, 2.993, 21.647], [7.145, 3.032, 23.602], [7.148, 8.282, 23.608], [3.65, 0.593, 23.657], [0.225, 1.558, 19.653], [3.641, 4.091, 19.985], [8.87, 9.266, 17.976], [3.649, 4.405, 22.132], [0.149, 9.654, 22.134], [3.42, 2.772, 15.925], [8.875, 6.5, 17.93], [0.149, 3.031, 23.601], [7.148, 0.592, 23.661], [1.899, 2.994, 21.647], [7.157, 9.382, 19.985], [0.141, 4.086, 19.879], [3.65, 5.842, 23.659], [5.447, 9.358, 18.012], [8.898, 8.244, 21.65], [5.401, 0.268, 21.842], [0.142, 0.033, 18.128], [5.536, 6.616, 17.668], [5.398, 5.519, 21.843], [2.069, 9.194, 18.104], [7.148, 9.655, 22.136], [1.95, 1.288, 17.858], [1.9, 6.989, 23.23], [5.436, 2.866, 19.619], [0.113, 6.756, 19.751], [7.282, 0.107, 18.299], [8.898, 0.268, 21.847], [7.066, 4.919, 16.117], [5.399, 1.74, 23.23], [7.113, 6.84, 19.712], [8.899, 1.74, 23.232], [5.398, 6.99, 23.232], [7.147, 5.843, 23.656], [3.831, 1.627, 19.517], [3.671, 0.002, 18.379], [8.972, 1.254, 17.921], [0.149, 0.592, 23.657], [1.9, 1.741, 23.23], [1.672, 6.712, 17.74], [0.16, 9.334, 19.892], [1.816, 7.85, 19.583], [7.147, 4.406, 22.132], [8.837, 3.929, 17.931], [0.15, 4.405, 22.131], [3.724, 9.393, 20.043], [7.147, 4.16, 19.954], [3.557, 10.264, 16.331], [8.898, 7.912, 19.504], [1.902, 5.519, 21.84], [0.088, 5.326, 18.102], [3.645, 8.283, 23.602], [8.898, 2.994, 21.648], [2.235, 1.101, 15.679], [2.534, 8.215, 16.074], [3.12, 0.566, 13.814], [5.439, 3.908, 17.914], [4.55, 8.347, 15.014], [7.197, 4.643, 12.403], [8.758, 3.845, 15.827], [0.014, 4.771, 16.032], [5.686, 2.978, 15.864], [5.998, 1.07, 17.018], [0.775, 10.258, 16.122], [5.459, 6.415, 15.241], [3.333, 5.98, 15.802], [7.079, 1.61, 19.628], [3.624, 5.385, 18.094], [5.187, 4.528, 14.135], [1.968, 4.294, 15.298], [1.39, 2.346, 14.112], [5.404, 9.999, 15.77], [4.524, 9.46, 12.607]]}, "structure_after_r2SCAN": {"cell_angstrom": [10.5, 10.5, 29.0], "elements": "Si O O O O O O O O O Si Si O Si O O O O O Si O O Si Si Si O O Si O O O O O Si Si Si Si O O O Si O Si O O Si O Si O O O O O O O Si Si O O Si O Si Si O O Si O O O O O Si Hf Hf O Hf Hf O O O Hf O Hf O O O O O O O O O O O Hf Hf O O O O O O O O O O O Hf O O O Hf O Hf Hf O Hf O O Hf O Hf Hf O O Hf O O Hf O O Hf Hf O Hf O O O Hf O Hf O O Hf Tb O O O O Mg O Tb O O Tb O O Tb O Tb O Mg Tb", "tags": "0100100000001111101000011001101000111101010101101010101100100110000111101112121222122222222111221122211212211212121112121222111221112121111212211111111111111111111", "positions_angstrom": [[1.001, 0.464, 6.336], [10.476, 8.141, 12.073], [0.733, 9.462, 5.71], [10.414, 1.648, 5.995], [2.552, 8.569, 12.256], [9.079, 9.995, 8.674], [3.467, 5.588, 7.549], [7.79, 6.24, 5.348], [2.524, 7.428, 5.723], [0.857, 7.606, 7.661], [3.625, 1.691, 6.8], [9.263, 5.832, 5.931], [9.476, 3.136, 11.83], [7.458, 1.344, 13.551], [8.448, 0.857, 12.351], [7.798, 2.19, 10.131], [6.104, 7.61, 12.425], [1.061, 4.887, 7.898], [1.027, 0.209, 12.334], [0.24, 6.236, 8.291], [2.949, 3.075, 7.287], [9.174, 3.035, 8.028], [0.988, 7.881, 6.059], [8.694, 4.523, 11.532], [3.784, 3.074, 10.613], [4.939, 6.402, 5.4], [7.831, 2.153, 5.97], [2.118, 1.361, 12.679], [0.148, 6.528, 9.875], [4.55, 7.909, 7.481], [6.222, 2.265, 12.888], [6.599, 3.22, 8.028], [0.977, 0.293, 7.942], [2.572, 4.368, 8.161], [9.008, 1.753, 11.12], [0.057, 10.449, 9.218], [9.863, 6.909, 11.239], [7.302, 9.196, 10.565], [10.41, 6.859, 5.339], [6.664, 0.108, 14.187], [3.802, 6.824, 6.516], [10.214, 1.179, 10.228], [9.294, 2.764, 6.404], [8.297, 4.645, 9.937], [5.089, 1.95, 6.132], [6.838, 7.688, 10.998], [2.909, 4.08, 9.697], [7.906, 3.385, 9.005], [2.671, 2.232, 11.447], [3.947, 0.714, 8.034], [8.058, 2.344, 14.697], [9.305, 6.053, 7.555], [0.927, 9.401, 10.094], [6.349, 5.993, 7.51], [4.708, 4.04, 11.532], [5.883, 3.829, 12.603], [7.565, 9.588, 9.004], [6.233, 4.165, 5.574], [8.288, 7.002, 10.943], [6.339, 5.727, 5.904], [6.504, 0.295, 8.778], [4.971, 0.606, 9.3], [1.192, 9.195, 11.695], [2.498, 0.951, 5.889], [7.126, 8.416, 7.985], [6.422, 2.822, 6.441], [9.533, 4.225, 5.679], [9.813, 5.547, 12.131], [5.834, 7.127, 9.828], [4.844, 2.135, 9.888], [4.542, 10.105, 10.462], [5.906, 7.376, 8.216], [2.328, 2.85, 19.029], [9.383, 2.764, 19.068], [2.202, 4.129, 17.41], [9.352, 7.029, 22.777], [5.849, 8.025, 19.02], [2.348, 8.283, 21.192], [4.061, 7.02, 19.182], [2.351, 0.308, 21.387], [4.1, 9.695, 21.676], [5.85, 8.283, 21.194], [7.564, 5.457, 17.729], [0.604, 5.879, 23.2], [4.1, 3.072, 23.148], [9.351, 5.556, 21.391], [0.601, 8.319, 23.149], [5.849, 3.032, 21.191], [7.596, 3.071, 23.147], [7.6, 8.321, 23.152], [4.102, 0.632, 23.201], [0.63, 1.629, 19.231], [4.055, 4.17, 19.523], [9.294, 9.359, 17.597], [4.101, 4.444, 21.676], [0.601, 9.694, 21.679], [3.781, 2.811, 15.606], [9.274, 6.592, 17.475], [0.601, 3.071, 23.145], [7.6, 0.632, 23.206], [2.351, 3.034, 21.191], [7.588, 9.426, 19.558], [0.559, 4.162, 19.439], [4.101, 5.881, 23.203], [6.006, 9.443, 17.482], [9.35, 8.283, 21.194], [5.852, 0.308, 21.387], [0.537, 0.104, 17.761], [5.943, 6.75, 17.213], [5.85, 5.558, 21.388], [2.553, 9.298, 17.743], [7.6, 9.694, 21.681], [2.361, 1.371, 17.477], [2.352, 7.028, 22.774], [5.858, 2.837, 19.124], [0.512, 6.807, 19.324], [7.693, 0.211, 18.015], [9.35, 0.307, 21.392], [7.412, 4.998, 15.659], [5.851, 1.779, 22.775], [7.521, 6.899, 19.274], [9.35, 1.779, 22.776], [5.85, 7.029, 22.777], [7.599, 5.882, 23.201], [4.12, 1.716, 19.272], [4.16, 0.194, 17.996], [9.348, 1.337, 17.506], [0.601, 0.632, 23.202], [2.352, 1.781, 22.774], [2.015, 6.824, 17.307], [0.597, 9.383, 19.467], [2.206, 7.909, 19.139], [7.599, 4.445, 21.676], [9.23, 4.018, 17.476], [0.602, 4.444, 21.675], [4.331, 9.505, 19.578], [7.576, 4.2, 19.484], [4.003, 10.402, 15.95], [9.311, 7.95, 19.061], [2.353, 5.559, 21.384], [0.469, 5.395, 17.656], [4.097, 8.322, 23.146], [9.35, 3.033, 21.192], [2.608, 1.174, 15.387], [2.711, 8.326, 15.686], [3.337, 0.577, 13.457], [5.841, 4.092, 17.542], [4.686, 8.365, 14.619], [7.273, 4.629, 12.322], [9.127, 3.963, 15.417], [0.381, 4.901, 15.596], [6.009, 3.024, 15.631], [6.0, 1.435, 17.403], [1.184, 10.242, 15.778], [5.782, 6.462, 14.685], [3.677, 6.06, 15.408], [7.61, 1.651, 19.398], [4.03, 5.494, 17.658], [5.278, 4.44, 13.963], [2.365, 4.377, 14.941], [1.613, 2.348, 13.896], [5.724, 9.703, 15.529], [4.558, 9.374, 12.478]]}, "notes_on_the_results": {"known_limit": "Where our DFT code holds a lanthanide's 4f shell in the core, it uses pslibrary's PAW files with an added f projector. That projector was set by agreement with VASP, so a repeat in VASP isn't wholly independent. "}, "run_times": ["melt and quench of 2 cells with the learned potential PET-MAD, 64 runs (163 atoms): 2,876 to 5,284 s each on 4 vCPUs (AMD EPYC, Intel Xeon).", "r²SCAN relaxation in our DFT code, 128 runs (163 atoms): 132 to 1,214 s each on 16 vCPUs (AMD EPYC, Intel Xeon).", "HSE06 single point in our DFT code, 4 runs (163 atoms): 536 to 1,090 s each on 16 vCPUs (AMD EPYC, Intel Xeon)."]}